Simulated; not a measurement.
{"material": "SrRh2P2", "space_group": "I4/mmm (139)", "method": "Plane-wave PAW DFT in our DFT code, on a perfect, fully ordered crystal, which may really be disordered, or stable only at another pressure or temperature. The main method, r²SCAN, relaxed it at 0 K within its space group, and searched its primitive cell for a lower electronic or magnetic state. Its Fermi surface is in r²SCAN, PBEsol, LAK (the meta-GGA of Lebeda, Aschebrock and Kümmel), HSE06 and r²SCAN with spin–orbit coupling, all from that structure and any moments, with no further search. Spin–orbit coupling is left out unless it's named. The interpolated bands were cut into sheets at a row of energies, for a thermal mean at 295 K, and Chambers's formula was summed over the electrons' semiclassical orbits on them, without magnetic breakdown. Except in any section on phonons, the scattering isn't calculated. Every state is assumed to have either the same mean free path λ or the same relaxation time, whose size then cancels from the weak-field Hall coefficient. In HSE06 the sheets are the program's coarser ones, since the run with the usual ones failed. The Hall tensors for assumed scattering in HSE06, at 295 K, and any bands' parts of them, come instead from further runs, in which our own code summed the weak-field limit of Chambers's formula over the sheets' triangles, with no orbits. Those sheets were cut at the usual accuracy.", "definitions": "The Hall tensor R is that of E = (R B) × J, and is negative for electrons. Its mean is a third of its trace. The Hall density is 1/|eR|, from that mean, and counts the carriers only for a single round pocket. ρλ is the resistivity times an equal path, and its mean is that of the mean conductivity. The Hall mobility is the size of the mean R over the mean resistivity, so in an anisotropic metal it mixes directions. It's left out where the anisotropy is extreme, or puts it above the mobility for every choice of axes. The ballistic conductance is per area of the named plane. x lies along a, y in the plane of a and b, and z at right angles to both.", "tests": "Our tests, as shares of a Hall tensor's largest component (or of 0.5e-10 m³/C, if that is more), for assumed scattering: in the main method, finer meshes and sheets moved about 4,000 metals' tensors at 0 K by a median 0.3%, about one in 100 by over 10%, and the worst by 56%. Our own sum over the triangles stands in for the orbits where the usual sheets failed, where ρλ differs over tenfold between directions, or where the tensors at 0 and 295 K lie very far apart. In PBEsol, VASP with BoltzTraP2 repeated 131 cells of up to 8 atoms within a median 2.5% for equal paths and 5% for equal times, though a tenth were over about 20% off, and the worst 73%. The finer settings moved the mean transverse magnetoresistance at 100 T nm by a median 0.3% of itself and up to 20%, where it's over 0.001%. HSE06's k-mesh is twice as coarse as the others', and neither it nor the phonons' meshes were tested.", "lab_check": "Our Hall coefficients missed their lab check, which was fixed beforehand for equal paths. In 15 nonmagnetic compounds at room temperature, two of them silicides and none an aluminide, the main method's differed from the measured ones by a median 59%, with one sign wrong, and 5 of 14 elements' signs were wrong too. For equal times the compounds' differed by 57%, with no sign wrong. With the phonons' own scattering they differed by 39%, with no sign wrong, in the 14 that gave a value. Most of the measurements are of films or were read off figures, and three doubtful ones were left out. Other studies of three of our worst misses, which we looked for only afterwards, differ from those used by up to tenfold and lie nearer to ours, so these figures may overstate our errors up to twofold.", "series": ["Crystals in I4/mmm with 2 P, 2 Rh and 1 X in the primitive cell: Hall coefficients", "Crystals in I4/mmm with 2 P, 1 Sr and 2 X in the primitive cell: Hall coefficients", "Crystals in I4/mmm with 2 Rh, 1 Sr and 2 X in the primitive cell: Hall coefficients"], "doubts": ["Some of these results are doubtful; see the notes after them."], "with_the_phonons'_scattering": "Its phonons weren't calculated, so its stability is unchecked too.", "Hall_coefficient_at_295_K_for_assumed_scattering_1e-10_m3_C": {"r²SCAN": {"equal_mean_free_paths": {"field along a": -0.583, "field along c": -1.53, "mean": -0.898}, "equal_relaxation_times": {"field along a": 0.427, "field along c": 0.451, "mean": 0.435}}, "PBEsol": {"equal_mean_free_paths": {"field along a": -0.51, "field along c": -1.47, "mean": -0.831}, "equal_relaxation_times": {"field along a": 0.351, "field along c": 0.539, "mean": 0.414}}, "LAK": {"equal_mean_free_paths": {"field along a": -0.835, "field along c": -1.7, "mean": -1.12}, "equal_relaxation_times": {"field along a": 0.302, "field along c": 0.455, "mean": 0.353}}, "HSE06": {"equal_mean_free_paths": {"field along a": 0.25, "field along c": -1.81, "mean": -0.435}, "equal_relaxation_times": {"field along a": 1.04, "field along c": -0.602, "mean": 0.49}}, "r²SCAN with spin–orbit coupling": {"equal_mean_free_paths": {"field along a": -0.397, "field along c": -1.49, "mean": -0.761}, "equal_relaxation_times": {"field along a": 0.692, "field along c": 0.092, "mean": 0.492}}}, "its_mean_for_equal_paths": {"sign": "All 5 methods with a value have it negative, though they share that assumption.", "range_across_methods_1e-10_m3_C": 0.685, "as_percent_of_their_mean_size": 85.0, "equal_times_give_the_opposite_sign_in": ["r²SCAN", "PBEsol", "LAK", "HSE06", "r²SCAN with spin–orbit coupling"]}, "by_band_in_r²SCAN_for_equal_paths": {"about": "The bands near the Fermi level, upwards in energy, but for those with next to no part. Two that a screw axis sticks together on a face of the zone count as one.", "bands": [{"percent_of_the_conductivity": 64.9, "part_of_the_mean_Hall_coefficient_1e-10_m3_C": 0.137}, {"percent_of_the_conductivity": 35.1, "part_of_the_mean_Hall_coefficient_1e-10_m3_C": -1.03}]}, "magnetoresistance": {"about": "The rise of the resistivity in a field, in % and to no finer than 0.001, for equal paths. It depends only on the field times the path. A mean is over fields and currents along x, y and z. These values have no lab check.", "transverse_mean": {"r²SCAN": {"100 T nm": 0.87, "1000 T nm": 32.0}, "PBEsol": {"100 T nm": 0.88, "1000 T nm": 32.0}, "LAK": {"100 T nm": 0.88, "1000 T nm": 33.0}, "HSE06": {"100 T nm": 0.74, "1000 T nm": 28.0}, "r²SCAN with spin–orbit coupling": {"100 T nm": 0.73, "1000 T nm": 32.0}}, "longitudinal_mean": {"r²SCAN": {"100 T nm": 0.27, "1000 T nm": 8.6}, "PBEsol": {"100 T nm": 0.28, "1000 T nm": 9.0}, "LAK": {"100 T nm": 0.27, "1000 T nm": 8.2}, "HSE06": {"100 T nm": 0.26, "1000 T nm": 9.3}, "r²SCAN with spin–orbit coupling": {"100 T nm": 0.23, "1000 T nm": 8.4}}, "in_r²SCAN_at_100_T_nm": {"field along x": {"current along x": 0.27, "current along y": 0.49, "current along z": 1.5}, "field along y": {"current along x": 0.49, "current along y": 0.27, "current along z": 1.5}, "field along z": {"current along x": 0.59, "current along y": 0.59, "current along z": 0.28}}}, "Fermi_surface": {"r²SCAN": {"rho_lambda_1e-16_ohm_m2": {"along a": 12.5, "along c": 17.7, "mean": 13.9}, "mean_speed_1e5_m_s": 5.32, "ballistic_conductance_1e15_S_m2": {"(001)": 0.443, "(100)": 0.548, "(110)": 0.584, "(101)": 0.549, "(111)": 0.583}}, "PBEsol": {"rho_lambda_1e-16_ohm_m2": {"along a": 12.9, "along c": 16.0, "mean": 13.8}, "mean_speed_1e5_m_s": 5.19, "ballistic_conductance_1e15_S_m2": {"(001)": 0.475, "(100)": 0.538, "(110)": 0.573, "(101)": 0.545, "(111)": 0.574}}, "LAK": {"rho_lambda_1e-16_ohm_m2": {"along a": 12.3, "along c": 19.3, "mean": 14.0}, "mean_speed_1e5_m_s": 5.28, "ballistic_conductance_1e15_S_m2": {"(001)": 0.42, "(100)": 0.553, "(110)": 0.589, "(101)": 0.551, "(111)": 0.586}}, "HSE06": {"rho_lambda_1e-16_ohm_m2": {"along a": 14.5, "along c": 15.8, "mean": 14.9}, "mean_speed_1e5_m_s": 6.76, "ballistic_conductance_1e15_S_m2": {"(001)": 0.469, "(100)": 0.498, "(110)": 0.506, "(101)": 0.505, "(111)": 0.511}}, "r²SCAN with spin–orbit coupling": {"rho_lambda_1e-16_ohm_m2": {"along a": 12.6, "along c": 17.9, "mean": 14.0}, "mean_speed_1e5_m_s": 5.14, "ballistic_conductance_1e15_S_m2": {"(001)": 0.442, "(100)": 0.545, "(110)": 0.58, "(101)": 0.544, "(111)": 0.577}}}, "at_0_K": {"Hall_coefficient_1e-10_m3_C": {"r²SCAN": {"equal_mean_free_paths": {"field along a": -0.614, "field along c": -1.45, "mean": -0.892}, "equal_relaxation_times": {"field along a": 0.41, "field along c": 0.453, "mean": 0.425}}}, "largest_change_of_a_component_with_finer_meshes_and_sheets_in_r²SCAN": {"equal_mean_free_paths": {"1e-10_m3_C": 0.002, "percent_of_the_largest_component": 0.1}, "equal_relaxation_times": {"1e-10_m3_C": 0.004, "percent_of_the_largest_component": 0.9}}}, "copper_calculated_likewise": {"Hall_coefficient_at_295_K_1e-10_m3_C": {"with_the_phonons'_scattering": {"r²SCAN": -0.399, "PBEsol": -0.389, "RPBE": -0.477}, "equal_mean_free_paths": {"r²SCAN": -0.357, "PBEsol": -0.358, "LAK": -0.35, "HSE06": -0.375}, "equal_relaxation_times": {"r²SCAN": -0.452, "PBEsol": -0.453, "LAK": -0.444, "HSE06": -0.472}}, "transverse_magnetoresistance_at_100_T_nm_percent": {"r²SCAN": 0.027, "PBEsol": 0.027, "LAK": 0.027, "HSE06": 0.028}}, "structure_in_r²SCAN": {"conventional_cell": {"lengths_A": [3.9278, 3.9278, 11.9653], "angles_deg": [90.0, 90.0, 90.0]}, "primitive_vectors_A": [[-1.9639, 1.9639, 5.9827], [1.9639, -1.9639, 5.9827], [1.9639, 1.9639, -5.9827]], "fractional_sites": [["Sr", 0.0, 0.0, 0.0], ["Rh", 0.75, 0.25, 0.5], ["Rh", 0.25, 0.75, 0.5], ["P", 0.3573, 0.3573, 0.0], ["P", 0.6427, 0.6427, 0.0]]}, "notes_on_the_results": {"doubts": ["In HSE06 the program warned of a possible lower state, with a gap or unpaired spins, though true metals can get that warning too. None was searched for.", "The mean Hall coefficient's sign depends on the scattering: r²SCAN's for equal paths is the opposite of that for equal times, and so may be wrong."]}, "run_times": ["r²SCAN relaxation of the crystal, with a search for lower electronic states, in our DFT code (5 atoms): 464 s on 32 vCPUs (Intel Xeon).", "r²SCAN Fermi sheets at 295 K, with their orbits in a magnetic field, in our DFT code (5 atoms): 248 s on 16 vCPUs (AMD EPYC).", "r²SCAN Fermi sheets at 0 K, with their orbits in a magnetic field, in our DFT code, 2 runs (5 atoms): 19 to 206 s each on 16 vCPUs (AMD EPYC 9R45, Intel Xeon).", "PBEsol Fermi sheets at 295 K, with their orbits in a magnetic field, in our DFT code (5 atoms): 373 s on 16 vCPUs (Intel Xeon).", "LAK Fermi sheets at 295 K, with their orbits in a magnetic field, in our DFT code (5 atoms): 288 s on 16 vCPUs (Intel Xeon).", "HSE06 Fermi sheets at 295 K, with their orbits in a magnetic field, in our DFT code, in which at least one calculation stopped for want of memory: 148 s on 16 vCPUs (AMD EPYC 9755).", "HSE06 Fermi sheets at 295 K, with their orbits in a magnetic field, in our DFT code (5 atoms): 34 s on 16 vCPUs (AMD EPYC).", "r²SCAN with spin–orbit coupling Fermi sheets at 295 K, with their orbits in a magnetic field, in our DFT code (5 atoms): 125 s on 16 vCPUs (Intel Xeon).", "HSE06 Fermi sheets at 295 K, for the sum over their triangles, in our DFT code, 2 runs (5 atoms): 67 to 707 s each on 16 vCPUs (AMD EPYC)."]}